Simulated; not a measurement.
{"material": "Pm-3m FeCo(110) on P6₃/mmc VP(10-10)", "family": "joints between two conductors", "design": {"substrate": "VP", "film": "FeCo", "fit": 1}, "method": "One abrupt interface between two stoichiometric slabs in vacuum, at 0 K, with the film strained to the substrate. Indices are on the axes of each space group's standard setting. Each crystal was relaxed beforehand in r²SCAN+rVV10 in VASP. The learned potential PET-MAD ranked its faces and endings, and with D3 chose the arrangement, and but for magnetic metals and some other magnets set the film's thinning and inner displacements and each slab's far face, which DFT holds as they are. r²SCAN+rVV10 in our DFT code (PAW, 480 eV, dipole correction) relaxed up to 6 Å on each side of the interface, and the same atoms of each slab alone, for up to three pairs of endings. The values are those of the pair with the highest work of separation less the cost of its two cuts, which is the potential's less what the bare slabs gain in DFT.", "check_against_measurements": {"summary": "The works were compared with published values for 30 pairs. The 6 pairs of solid elements, whose values rest on estimated surface energies, were 0.27 J/m² off (root mean square), but the 24 of a metal on a carbide, nitride or boride, mostly measured as liquid drops and then raised by 28% (the median by which the solid metals' calculated surface energies exceed their liquids' measured surface tensions), were 1.3 J/m² too high on average, and their differences hardly beat predicting none (1.15 against 1.26 J/m²). The work functions of 41 faces, nearly all of elements, were 0.31 eV off, and 0.11 eV too low on average. Works between other compounds, and the distance, are unchecked. About a fifth of the library was added after this comparison: most of its magnets, ordered alloys and semimetals, every crystal of over 24 atoms, and those with Pr, Nd or a noble gas.", "properties": {"work of separation": {"bar": "missed, with an error in a change of 1.18 J/m², against a bar of 0.45 and 1.44 for predicting no change", "least_change_taken_as_resolved": "1.45 J/m²"}, "contact potential": {"bar": "missed, with an error in a change of 0.41 eV, against a bar of 0.30 and 0.82 for predicting no change", "least_change_taken_as_resolved": "0.45 eV"}}}, "warnings": ["Nothing tests how far the two crystals would react in time, or whether this interface could be grown. Other faces, endings or oxygen contents can give very different values."], "substrate": {"formula": "VP", "space_group": "P6_3/mmc", "lattice_lengths_A": [3.137, 3.137, 6.195], "face": "(10-10)", "cells_in_the_ending": 1, "outer_planes_before_relaxing": "P, V₂ at 0.9 Å, P at 1.8 Å, P at 2.7 Å", "on_the_relaxed_bare_face": "each element's outermost atom lies at a depth of 0.0 Å for P and 1.0 Å for V", "bare_work_function_eV": 4.9}, "film": {"formula": "FeCo", "space_group": "Pm-3m", "lattice_lengths_A": [2.828, 2.828, 2.828], "face": "(110)", "cells_in_the_ending": 1, "outer_planes_before_relaxing": "FeCo, FeCo at 2.0 Å", "on_the_relaxed_bare_face": "each element's outermost atom lies at a depth of 0.0 Å for Fe and 0.1 Å for Co", "note": "The lattice lengths are the unstrained crystal's, and the bare levels the strained film's.", "bare_work_function_eV": 4.96}, "fit": "5 cells of FeCo(110) on 3 of VP(10-10), with [1-1-2] along [1-21-3], in 58.3 Å² and 120 atoms; the film is strained by +4.2% and −1.1% in the plane and −1.7% along its normal", "values": {"work_of_separation_J_per_m2": 3.76, "shortest_distance_across_A": 2.11, "contact_potential_eV": 0.05}, "standard_errors": {}, "definitions": {"work_of_separation_J_per_m2": "The energy to part the interface into two relaxed slabs, with the film still strained.", "shortest_distance_across_A": "The shortest distance between an atom of the substrate and one of the film.", "contact_potential_eV": "The film's work function less the substrate's, on the bare faces that join."}, "search": ["the learned potential PET-MAD, with D3's dispersion, relaxed 32 placings, and has a work of separation of 4.02 J/m² for this one", "VP ends, before relaxing and in one cell of its face, in P, V₂ at 0.9 Å, P at 1.8 Å, P at 2.7 Å", "FeCo ends, before relaxing and in one cell of its face, in FeCo, FeCo at 2.0 Å", "the potential has no spin, and was given Cr in place of Fe and Ni in place of Co", "in the search, ferromagnetic FeCo kept its bulk's structure throughout"], "other_endings": [], "bonding": "shortest distance across 2.11 Å (Co–P, the film's atom first); contacts within 1.17 times their covalent radii and 0.7 Å of both atoms' shortest: Co–P 6.9 per nm² at 2.11–2.61 Å, Fe–P 10.3 per nm² at 2.24–2.54 Å, Co–V 6.9 per nm² at 2.54–2.96 Å, Fe–V 13.7 per nm² at 2.66–3.13 Å", "structure": {"cell_A": [[3.137, 6.195, 0.0], [-6.275, 6.195, 0.0], [0.0, 0.0, 38.4]], "symbols": "P V V P P V V P P V V P P V V P P V V P P V V P P V V P P V V P P V V P P V V P P V V P P V V P P V V P P V V P P V V P Fe Co Fe Co Fe Co Fe Co Fe Co Fe Co Fe Co Fe Co Fe Co Fe Co Fe Co Fe Co Fe Co Fe Co Fe Co Fe Co Fe Co Fe Co Fe Co Fe Co Fe Co Fe Co Fe Co Fe Co Fe Co Fe Co Fe Co Fe Co Fe Co Fe Co", "substrate_atoms": 60, "positions_from_the_learned_potential_A": [[-1.57, 7.74, 7.22], [-3.14, 6.3, 8.29], [-3.14, 9.19, 8.29], [-1.57, 10.84, 8.97], [-3.14, 7.74, 10.05], [-1.57, 6.17, 10.89], [-1.57, 9.31, 10.89], [-3.14, 4.65, 11.79], [-1.57, 7.74, 12.68], [-3.14, 6.2, 13.59], [-3.14, 9.29, 13.59], [-1.57, 10.84, 14.49], [-3.12, 7.74, 15.39], [-1.56, 6.18, 16.3], [-1.58, 9.31, 16.31], [-3.14, 4.65, 17.21], [-1.57, 7.75, 18.13], [-2.98, 6.19, 19.04], [-3.07, 9.33, 18.99], [-4.77, 4.94, 19.63], [-4.71, 7.74, 7.22], [-0.0, 0.1, 8.29], [-0.0, 2.99, 8.29], [1.57, 4.65, 8.97], [0.0, 1.55, 10.05], [-4.71, 6.17, 10.89], [1.57, 3.12, 10.89], [-3.14, 10.84, 11.79], [-4.71, 7.74, 12.68], [-6.27, 6.2, 13.59], [0.0, 3.1, 13.59], [1.57, 4.65, 14.49], [0.0, 1.55, 15.39], [-4.7, 6.21, 16.27], [-4.69, 9.28, 16.28], [-3.14, 10.88, 17.19], [-4.59, 7.72, 18.1], [-0.1, 0.14, 18.95], [0.12, 2.96, 18.95], [1.57, 4.65, 19.68], [1.57, 7.74, 7.22], [-0.0, 6.3, 8.29], [-0.0, 9.19, 8.29], [-1.57, 4.65, 8.97], [0.0, 7.74, 10.05], [1.57, 6.17, 10.89], [-1.57, 3.12, 10.89], [-0.0, 4.65, 11.79], [-1.57, 1.55, 12.68], [0.0, 6.2, 13.59], [-3.14, 3.1, 13.59], [-1.57, 4.65, 14.49], [-0.01, 7.75, 15.39], [1.55, 6.21, 16.28], [-1.58, 3.09, 16.27], [0.01, 4.61, 17.19], [1.46, 7.77, 18.1], [-0.07, 6.16, 18.99], [-0.15, 9.3, 19.04], [-1.5, 4.35, 19.63], [-0.62, 5.88, 31.18], [-0.94, 3.4, 31.18], [0.32, 4.02, 29.21], [-1.88, 5.26, 29.21], [-0.62, 5.88, 27.25], [-0.94, 3.4, 27.25], [0.32, 4.02, 25.28], [-1.88, 5.26, 25.28], [-0.62, 5.88, 23.32], [-0.94, 3.4, 23.32], [0.32, 4.02, 21.35], [-1.88, 5.26, 21.35], [-2.51, 9.6, 31.18], [-2.82, 7.12, 31.18], [-1.56, 7.74, 29.21], [-3.76, 8.98, 29.21], [-2.51, 9.6, 27.25], [-2.82, 7.12, 27.25], [-1.56, 7.74, 25.28], [-3.76, 8.98, 25.28], [-2.51, 9.6, 23.32], [-2.82, 7.12, 23.32], [-1.56, 7.74, 21.35], [-3.76, 8.98, 21.35], [1.89, 7.12, 31.18], [1.57, 4.64, 31.18], [-3.45, 11.46, 29.21], [0.63, 6.5, 29.21], [1.89, 7.12, 27.25], [1.57, 4.64, 27.25], [-3.45, 11.46, 25.28], [0.63, 6.5, 25.28], [1.89, 7.12, 23.32], [1.57, 4.64, 23.32], [-3.45, 11.46, 21.35], [0.63, 6.5, 21.35], [-3.13, 4.64, 31.18], [-0.31, 8.36, 31.18], [-2.19, 2.78, 29.21], [-1.25, 10.22, 29.21], [-3.13, 4.64, 27.25], [-0.31, 8.36, 27.25], [-2.19, 2.78, 25.28], [-1.25, 10.22, 25.28], [-3.13, 4.64, 23.32], [-0.31, 8.36, 23.32], [-2.19, 2.78, 21.35], [-1.25, 10.22, 21.35], [-5.01, 8.36, 31.18], [-5.33, 5.88, 31.18], [-4.07, 6.5, 29.21], [0.0, 1.54, 29.21], [-5.01, 8.36, 27.25], [-5.33, 5.88, 27.25], [-4.07, 6.5, 25.28], [0.0, 1.54, 25.28], [-5.01, 8.36, 23.32], [-5.33, 5.88, 23.32], [-4.07, 6.5, 21.35], [0.0, 1.54, 21.35]], "relaxed_positions_A": [[-1.57, 7.74, 7.22], [-3.14, 6.3, 8.29], [-3.14, 9.19, 8.29], [-1.57, 10.84, 8.97], [-3.14, 7.74, 10.05], [-1.57, 6.17, 10.89], [-1.57, 9.31, 10.89], [-3.14, 4.65, 11.79], [-1.57, 7.74, 12.68], [-3.14, 6.2, 13.59], [-3.14, 9.29, 13.59], [-1.57, 10.84, 14.49], [-3.12, 7.74, 15.41], [-1.57, 6.19, 16.33], [-1.58, 9.3, 16.34], [-3.14, 4.65, 17.23], [-1.58, 7.75, 18.19], [-3.03, 6.18, 19.07], [-3.08, 9.37, 19.12], [-4.7, 4.83, 19.84], [-4.71, 7.74, 7.22], [-0.0, 0.1, 8.29], [-0.0, 2.99, 8.29], [1.57, 4.65, 8.97], [0.0, 1.55, 10.05], [-4.71, 6.17, 10.89], [1.57, 3.12, 10.89], [-3.14, 10.84, 11.79], [-4.71, 7.74, 12.68], [-6.27, 6.2, 13.59], [0.0, 3.1, 13.59], [1.57, 4.65, 14.49], [0.0, 1.54, 15.41], [-4.69, 6.21, 16.32], [-4.69, 9.29, 16.33], [-3.13, 10.88, 17.24], [-4.62, 7.74, 18.18], [-0.06, 0.07, 19.06], [0.04, 3.03, 18.99], [1.54, 4.64, 19.92], [1.57, 7.74, 7.22], [-0.0, 6.3, 8.29], [-0.0, 9.19, 8.29], [-1.57, 4.65, 8.97], [0.0, 7.74, 10.05], [1.57, 6.17, 10.89], [-1.57, 3.12, 10.89], [-0.0, 4.65, 11.79], [-1.57, 1.55, 12.68], [0.0, 6.2, 13.59], [-3.14, 3.1, 13.59], [-1.57, 4.65, 14.49], [-0.02, 7.74, 15.41], [1.56, 6.2, 16.33], [-1.58, 3.08, 16.32], [0.0, 4.62, 17.23], [1.48, 7.74, 18.17], [-0.08, 6.13, 19.05], [-0.09, 9.31, 19.05], [-1.56, 4.45, 19.85], [-0.65, 5.87, 31.44], [-0.96, 3.39, 31.44], [0.3, 4.01, 29.48], [-1.9, 5.25, 29.48], [-0.65, 5.87, 27.51], [-0.96, 3.39, 27.51], [0.29, 4.01, 25.52], [-1.89, 5.26, 25.53], [-0.62, 5.9, 23.53], [-0.98, 3.4, 23.56], [0.19, 4.0, 21.59], [-1.96, 5.36, 21.71], [-2.53, 9.59, 31.44], [-2.84, 7.11, 31.44], [-1.59, 7.73, 29.48], [-3.78, 8.97, 29.48], [-2.53, 9.59, 27.51], [-2.84, 7.11, 27.51], [-1.59, 7.73, 25.5], [-3.79, 8.96, 25.52], [-2.55, 9.55, 23.53], [-2.85, 7.13, 23.49], [-1.58, 7.72, 21.27], [-3.84, 8.96, 21.5], [1.86, 7.11, 31.44], [1.55, 4.63, 31.44], [-3.47, 11.45, 29.48], [0.61, 6.49, 29.48], [1.86, 7.11, 27.51], [1.55, 4.63, 27.51], [-3.46, 11.44, 25.52], [0.62, 6.49, 25.53], [1.88, 7.11, 23.52], [1.56, 4.63, 23.53], [-3.35, 11.46, 21.59], [0.67, 6.48, 21.53], [-3.16, 4.63, 31.44], [-0.33, 8.35, 31.44], [-2.21, 2.77, 29.48], [-1.27, 10.21, 29.48], [-3.16, 4.63, 27.51], [-0.33, 8.35, 27.51], [-2.23, 2.76, 25.52], [-1.28, 10.2, 25.53], [-3.16, 4.63, 23.58], [-0.32, 8.33, 23.49], [-2.19, 2.71, 21.47], [-1.21, 10.09, 21.7], [-5.04, 8.35, 31.44], [-5.35, 5.87, 31.44], [-4.1, 6.49, 29.48], [-0.02, 1.53, 29.48], [-5.04, 8.35, 27.51], [-5.35, 5.87, 27.51], [-4.08, 6.5, 25.51], [-0.02, 1.53, 25.52], [-5.06, 8.35, 23.51], [-5.34, 5.87, 23.55], [-4.12, 6.54, 21.47], [-0.03, 1.54, 21.55]], "largest_force_eV_per_A": 0.045}, "run_times": ["structure search with the learned potential PET-MAD and D3 (120 atoms): 139 s on 16 vCPUs (AMD EPYC).", "r²SCAN+rVV10 relaxation of a slab in our DFT code, 5 runs (60 to 120 atoms): 122 to 3,867 s each on 16 vCPUs (Intel Xeon).", "r²SCAN+rVV10 single point of a slab in our DFT code (120 atoms): 797 s on 60 vCPUs (Intel Xeon).", "r²SCAN+rVV10 single point of a slab in our DFT code, 2 runs (60 atoms): 55 to 367 s each on 16 vCPUs (AMD EPYC, Intel Xeon)."]}